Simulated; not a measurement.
{"formula": "LiBaNpO5", "space_group": "C2/c", "property": "refractive index and optical absorption", "method": {"name": "r²SCAN with spin–orbit coupling, by independent particles, with the shift that would give HSE06's gap without the coupling, and without excitons, local fields or phonons", "program": "dft", "known_error": "In our tests it missed 15 measured gaps of compounds of Tl, Pb or Bi by 0.4 eV on average, mostly too low, and eight refractive indices were 4% too high."}, "notes": ["Each transition is smeared by 0.1 eV, which limits how well an onset is placed.", "The remaining notes are on the crystal's structure and ground state.", "Where empty 5f levels set the gap, that in r²SCAN can be far narrower than a hybrid functional's, and we haven't tested it against measurement.", "With spin–orbit coupling a gap in r²SCAN is usually too narrow, so it needn't be nearer the real one than the gap without."], "caution": "Some of these results are doubtful; see the notes after them.", "structure": {"cell": {"a": 7.135, "b": 9.743, "c": 8.055, "beta": 113.21}, "sites": [["Li", "4e", 0, 0.306, 0.25], ["Ba", "4e", 0, 0.6673, 0.25], ["Np", "4a", 0, 0, 0], ["O", "4e", 0, 0.9324, 0.25], ["O", "8f", 0.0866, 0.1881, 0.0878], ["O", "8f", 0.2165, 0.4447, 0.4136]], "relaxed_in": "r²SCAN", "starting_structure": "a calculated one from the Alexandria database"}, "values": {"refractive_index_at_long_wavelengths": 1.98, "electronic_permittivity": 3.93, "refractive_index_at_589_nm": 2.06, "refractive_index_at_589_nm_by_polarisation": {"at 26° from c": 2.03, "along b": 2.05, "at 50° from a": 2.09}, "birefringence_at_long_wavelengths": 0.074, "birefringence_at_589_nm": 0.061, "abbe_number": null, "onset_of_direct_absorption_at_1_per_μm_eV": 2.89, "onset_above_band_gap_eV": 0.15, "onset_of_direct_absorption_at_10_per_μm_eV": 4.06, "direct_absorption_at_589_nm_per_μm": 0, "efficiency_of_an_ideal_solar_cell_0.5_μm_thick_by_direct_absorption_percent": 5.8}, "ground_state": {"method": "r²SCAN", "program": "dft", "energy_above_hull_meV_per_atom": 49, "magnetic_order": "none"}, "notes_on_the_results": {"notes": ["Every transition is moved up by 1.77 eV, which without the coupling would make the least direct gap 3.04 eV, as in HSE06. The coupling narrows r²SCAN's least direct gap by 0.30 eV, to 0.97 eV, which the shift makes 2.74 eV. It narrows r²SCAN's band gap by 0.30 eV, and the same change turns the 3.04 eV in HSE06 into 2.74 eV.", "The polarisations' onsets lie close together: their spread, from where one reaches 1 per μm to where all do, is 0.03 eV.", "Up to 10 eV, the mean ε₂, smoothed by 0.1 eV, has peaks of 3.3 at 5.0 eV, 2.3 at 5.7 eV, 4.8 at 8.5 eV and 3.8 at 9.7 eV.", "The mean index rises by 0.0698 from 656 to 486 nm, for an Abbe number of 15.1, which doesn't count, since the crystal absorbs at or near those wavelengths.", "Sunlight (AM1.5G) offers 3.6 mA/cm² above the band gap of 2.74 eV, of which a film 500 nm thick on a mirror, with no reflection at its front, absorbs 2.6. With only the radiative loss of a perfect absorber with that gap, a film's efficiency would be 5.8%. That is as uncertain as the absorption near the edge.", "Without the coupling, by the same functional and shift, absorption would reach 1 per μm at 3.43 eV, which is 0.39 eV above its band gap of 3.04 eV; the spread between polarisations would be 0.63 eV; the index at 589 nm would be 2.05; the Abbe number would be 18.7; a film's efficiency would be 1.5%.", "With an empty 5f shell, the real absorption can begin far under HSE06's gap. UO₃'s begins about 1 eV under it (Wei et al., Chem. Sci. 16, 6744, 2025), and uranyl salts absorb from 2.5 eV (Skrodzki et al., Sci. Rep. 8, 11629, 2018), though our HSE06 gives UO₂F₂ a gap of 5.0 eV. The shift exceeds the unshifted direct gap with the coupling, so the strength of the absorption near the edge is uncertain. r²SCAN misplaces the f levels of Np, so the transitions from or to them are unreliable.", "HSE06's own gap with the coupling is 2.62 eV, where this spectrum takes 2.74."]}, "run_times": {"this_property": ["r²SCAN single point (16 atoms, 45 k-points): 20 s on 4 vCPUs (Intel Xeon).", "HSE06 single point with band energies (16 atoms, 63 k-points, bands at 6 k-points): 7.5 min on 16 vCPUs (Intel Xeon).", "r²SCAN+SOC single point with band energies (16 atoms, 45 k-points, with a search for the band edges over many further k-points): 4.5 min on 16 vCPUs (Intel Xeon).", "r²SCAN+SOC single point with independent-particle optics (16 atoms, 180 k-points, 1,440-point k-mesh for the optics, 174 empty bands): 44 min on 32 vCPUs (Intel Xeon).", "r²SCAN single point with independent-particle optics (16 atoms, 180 k-points, 1,440-point k-mesh for the optics, 87 empty bands): 4.8 min on 16 vCPUs (Intel Xeon).", "r²SCAN single point with independent-particle optics (16 atoms, 63 k-points, 87 empty bands, k·p interpolation between the k-points): 9.5 min on 4 vCPUs (Intel Xeon).", "Together these used 29 vCPU-hours."]}}